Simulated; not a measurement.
{"formula": "PbSnTe2", "space_group": "R3m", "property": "refractive index and optical absorption", "method": {"name": "r²SCAN+rVV10 by independent particles, moved to HSE06's gap, without excitons, local fields, phonons or spin–orbit coupling", "program": "dft", "known_error": "In our test on PbTe, whose gap spin–orbit coupling nearly closes, this method falsely made it a solar cell of 28% efficiency."}, "notes": ["Local fields would lower the index and the absorption most for light polarised perpendicular to its layers. In our tests on four layered semiconductors, that index less the one within the layers was 0.2 to 0.6 too high, so a large birefringence may be half the real one, and a small one many times too small or of the wrong sign.", "The onsets share the error of HSE06's gap. In our tests on 56 compounds of Tl, Pb or Bi, HSE06 without spin–orbit coupling missed the measured gap by 0.5 eV on average, and was usually too wide.", "Coordinates of k are in the reciprocal axes of the conventional cell.", "The remaining notes are on the crystal's structure and ground state.", "Without spin–orbit coupling, the gap in r²SCAN+rVV10 of a compound of Pb, Bi or Po can be far wider than the real one, as it is in PbTe and Bi₂Te₃.", "With spin–orbit coupling a gap in r²SCAN+rVV10 is usually too narrow, so it needn't be nearer the real one than the gap without."], "caution": "Some of these results are doubtful; see the notes after them.", "structure": {"cell": {"a": 4.42, "c": 24.235}, "sites": [["Pb", "3a", 0, 0, 0], ["Sn", "3a", 0, 0, 0.172], ["Te", "3a", 0, 0, 0.5937], ["Te", "3a", 0, 0, 0.7713]], "relaxed_in": "r²SCAN+rVV10", "starting_structure": "a calculated one from the Alexandria database"}, "values": {"refractive_index_at_long_wavelengths": 4.48, "electronic_permittivity": 20.1, "refractive_index_at_589_nm": 5.34, "refractive_index_at_589_nm_by_polarisation": {"across c": 5.39, "along c": 5.25}, "birefringence_at_long_wavelengths": 0.421, "birefringence_at_589_nm": 0.138, "abbe_number": null, "onset_of_direct_absorption_at_1_per_μm_eV": 1.25, "onset_above_band_gap_eV": 0.72, "onset_of_direct_absorption_at_10_per_μm_eV": 1.34, "direct_absorption_at_589_nm_per_μm": 80, "efficiency_of_an_ideal_solar_cell_0.5_μm_thick_by_direct_absorption_percent": 8.6}, "measured": ["Measured on Pb0.50Sn0.50Te (alloy): electronic permittivity 35.3 (4.5e+20 carriers per cm³, 77 K, p-type, infrared reflectivity).", "Measured on Pb0.50Sn0.50Te (alloy, NaCl type, Fm-3m): electronic permittivity 39.3 (4.5e+20 carriers per cm³, 300 K, p-type, Drude fit, infrared reflectivity)."], "ground_state": {"method": "r²SCAN+rVV10", "program": "dft", "energy_above_hull_meV_per_atom": 58, "magnetic_order": "none"}, "notes_on_the_results": {"notes": ["Spin–orbit coupling takes much of HSE06's least direct gap, so this spectrum, which lacks it, may be far from the real one.", "Every transition is moved up by 0.11 eV, which makes the least direct gap 1.25 eV, as in HSE06. The band gap in HSE06 is 0.52 eV, and without phonons nothing is absorbed between the two.", "The transition across r²SCAN+rVV10's least direct gap, at a point near k = (0.03, 0.01, 0), is allowed: its Kane energy 2|p|²/m is 3.13 eV, as a mean over polarisations (3.0 across c and 3.4 along c).", "Up to 8 eV, the mean ε₂, smoothed, has peaks of 37 at 2.1 eV and 29 at 2.9 eV.", "Light of 589 nm lies above the direct gap, so the index there is the real part of a complex one, which we haven't tested and which can change fast with the wavelength. The mean index doesn't rise from 656 nm to 486, where it is 6.28 and 3.70, so it has no Abbe number.", "Sunlight (AM1.5G) offers 66.0 mA/cm² above the band gap of 0.52 eV, of which a film 500 nm thick on a mirror, with no reflection at its front, absorbs 37.6 by direct transitions. With only the radiative loss of a perfect absorber with that gap, a film's efficiency would be 8.6%. With so indirect a gap a real film also absorbs with a phonon's help, as silicon does, and could be far more efficient.", "Spin–orbit coupling, which is left out, narrows the least direct gap by 0.71 eV, and may move the onsets by as much. A solar cell's efficiency could be far from this one.", "Spin–orbit coupling may invert these bands, which would make this spectrum's edge false.", "The remaining notes are on the crystal's structure and ground state.", "Another structure of this formula, one from the Materials Project in space group R-3m, lies 53 meV per atom below the crystal."]}, "run_times": {"this_property": ["HSE06 single point with band energies (4 atoms, 108 k-points, bands at 9 k-points): 20 s on 16 vCPUs (AMD EPYC).", "r²SCAN+rVV10 single point with independent-particle optics, 2 runs (4 atoms, 256 k-points): 15 s (1 k-point for the optics, 8 empty bands) and 3.2 min (25 empty bands) on 4 vCPUs (AMD EPYC).", "Together these used 19 vCPU-minutes."]}}